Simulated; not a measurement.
{"formula": "La3NpP2N8", "space_group": "P-3m1", "property": "orbital make-up of the electronic states", "method": {"name": "r²SCAN, with Löwdin's projections of the states", "program": "our DFT code", "known_error": "In our tests on 61 crystals, our DFT code and VASP agreed within 0.05 eV on a centre and 1 point on a share nine times in ten, but another choice of orbitals often changes a share by 10 to 60% of itself, and typically moves a centre by 0.1 eV, or by 0.3 for an early metal's d and 0.7 for a metal's p."}, "notes": ["Our DFT code projects the states on free atoms' orbitals, made orthogonal by Löwdin's method, and our own script averages over energy, so counts and shares are approximate.", "A shell's centre is the mean energy of the middle 80% of its filled states, over all its element's atoms, and its marks are the means around their 10% and 90% points. Its count includes its share of the bonds, so a formally empty shell has one too.", "What a shell has below the lowest energy that is counted, as in the 2s bands of N, O and F, is left out, so its count can be short.", "Energies are from the valence-band top, and states are counted down to −12 eV. A shell may have gaps between its marks, so its centre is a mean and needn't be a level. Weight in a distant band can pull a mark far out, and the centre too.", "In reality the 5f states of Np are much changed by spin–orbit coupling and by correlation, which are left out, so their figures are only a rough guide.", "The shares of the highest filled and the lowest empty state are means over any states that are degenerate with them. Those within 0.3 eV can differ, since a flatter band nearby can outweigh that state.", "The rest of the states lies in shells that aren't named, such as most elements' outer s, or in no orbital, as between the atoms. Most metals' empty p shells aren't projected on, so their neighbours' counts and shares take in part of that weight.", "The d shells of La and Np are wide enough to take in part of the neighbours' states, so their weight in the filled states can be too high.", "The f shell of La is empty in the free atom, so its count is mixed in from other states, and its weight in the filled states depends much on the projection.", "The remaining notes are on the crystal's structure and ground state.", "A partly filled 5f shell has several states in r²SCAN, and a calculation can end in one that is up to 0.1 eV per atom above the lowest, with another gap and another ranking of the magnetic orders.", "The ground state's moments on neptunium are the spins alone, without the orbital moments that spin–orbit coupling brings. The real moments on neptunium, and their order, may be quite different, or they may vanish.", "r²SCAN puts the filled 5f levels of neptunium too high and the empty ones too low, so the real gap may be much wider than r²SCAN's.", "The ground state's two gaps alone don't show whether spin–orbit coupling has inverted the bands.", "With spin–orbit coupling a gap in r²SCAN is usually too narrow, unless the bands are inverted, so it needn't be nearer the real one than the gap without.", "r²SCAN can choose the wrong magnetic order, or give one to a crystal that really has none."], "caution": "The crystal's structure or ground state is in some doubt; see the notes after the results.", "values": {"filled_shells": {"La 5d": {"electrons_per_atom": 1.3, "centre_eV": -3.51, "lower_mark_eV": -5.9, "upper_mark_eV": -1.5}, "La 4f": {"electrons_per_atom": 0.2, "centre_eV": -2.5, "lower_mark_eV": -5.1, "upper_mark_eV": -1.2}, "Np 6d": {"electrons_per_atom": 1.9, "centre_eV": -5.02, "lower_mark_eV": -8.0, "upper_mark_eV": -2.8}, "Np 5f": {"electrons_per_atom": 3.8, "centre_eV": -2.08, "lower_mark_eV": -4.8, "upper_mark_eV": -0.6}, "P 3p": {"electrons_per_atom": 1.1, "centre_eV": -5.75, "lower_mark_eV": -7.1, "upper_mark_eV": -4.2}, "N 2p": {"electrons_per_atom": 4.0, "centre_eV": -3.49, "lower_mark_eV": -6.4, "upper_mark_eV": -1.5}}, "shares_within_0.3_eV_of_the_valence_band_top_percent": {"Np 5f": 61, "N 2p": 30, "La 4f": 3, "La 5d": 3, "Np 6d": 1, "the rest": 1}, "shares_within_0.3_eV_of_the_conduction_band_bottom_percent": {"Np 5f": 78, "N 2p": 9, "La 5d": 4, "La 4f": 1, "P 3p": 1, "Np 6d": 1, "the rest": 5}, "shares_of_the_highest_filled_state_percent": {"Np 5f": 56, "N 2p": 38, "La 4f": 5, "the rest": 1}, "shares_of_the_lowest_empty_state_percent": {"Np 5f": 79, "N 2p": 5, "La 5d": 4, "P 3p": 2, "La 4f": 1, "the rest": 9}}, "structure": {"cell": {"a": 5.63, "c": 7.103}, "sites": [["La", "1a", 0, 0, 0], ["La", "2d", "1/3", "2/3", 0.3216], ["Np", "1b", 0, 0, 0.5], ["P", "2d", "1/3", "2/3", 0.7862], ["N", "2d", "1/3", "2/3", 0.0106], ["N", "6i", 0.1771, 0.8229, 0.694]], "relaxed_in": "r²SCAN", "starting_structure": "a calculated one from the Alexandria database"}, "ground_state": {"method": "r²SCAN", "program": "our DFT code", "energy_above_hull_meV_per_atom": 26, "magnetic_order": "antiferromagnetic", "kind_of_order_is_decided_in_this_method": false}, "notes_on_the_results": {"notes": ["The remaining notes are on the crystal's structure and ground state.", "The magnetic order is undecided, since the lowest states are too close to rank with confidence.", "The gap depends on the order: in r²SCAN and on the same k-points, another state, with a net moment of 2.0 μB per formula unit, has a gap that is 0.07 eV narrower."]}, "run_times": {"this_property": ["Our DFT code, r²SCAN single point with density of states (28 atoms, 108 k-points, 576-point k-mesh for the density of states, spin-polarised): 2.2 min on 16 vCPUs (Intel Xeon)."]}}